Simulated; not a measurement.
{"formula": "Rb3V2F7", "space_group": "I4/mmm", "property": "magnetic ground state among collinear orders", "method": {"name": "r²SCAN+U (U = 1 eV on V)", "program": "dft", "known_error": "On oxides and halides with a U in our tests, it told rightly whether a magnet has a net moment or is an antiferromagnet in 158 of 184, missed measured ordered moments by 0.3 μB on average, and gave an order to 10 of 11 that really have none. Its competing phases and elements may have used any of our builds. Put on one zero, their energies agreed within 0.13 meV per atom in nine of ten, but about one magnetic run in fifty ended in another state."}, "notes": ["The moments are spins alone, and a site's is that within a sphere whose radius is about 0.4 of its atom's shortest bond.", "In our tests on five chlorides and bromides, the gap in r²SCAN with a U was up to 1.5 eV too narrow. We have tested no fluoride, whose gap may be several eV too narrow."], "caution": "Some of these results are doubtful; see the notes after them.", "values": {"magnetic_order": "antiferromagnetic", "kind_of_order_is_decided_in_this_method": true, "net_moment_μB_per_formula_unit": 0.0, "site_moments_μB": {"V": [2.26, -2.26]}, "list_of_orders": [{"order": "the ground state's order (spins opposed in all of the V–V pairs at 4.18 Å, all at 4.21 Å and half at 7.49 Å)", "energy_meV_per_magnetic_atom": -27}, {"order": "spins opposed in all of the V–V pairs at 4.18 Å, none at 4.21 Å and half at 7.49 Å", "energy_meV_per_magnetic_atom": -22}, {"order": "spins opposed in half of the V–V pairs at 4.18 Å, all at 4.21 Å and half at 7.49 Å", "energy_meV_per_magnetic_atom": -16.0}, {"order": "spins opposed in half of the V–V pairs at 4.18 Å, none at 4.21 Å and half at 7.49 Å", "energy_meV_per_magnetic_atom": -11.0}, {"order": "parallel spins", "energy_meV_per_magnetic_atom": 0}]}, "structure": {"cell": {"a": 4.183, "c": 22.191}, "sites": [["Rb", "2a", 0, 0, 0], ["Rb", "4e", 0, 0, 0.1853], ["V", "4e", 0, 0, 0.4051], ["F", "2b", 0, 0, 0.5], ["F", "4e", 0, 0, 0.3115], ["F", "8g", 0, 0.5, 0.0944]], "relaxed_in": "r²SCAN+U (U = 1 eV on V)", "starting_structure": "a calculated one from the Alexandria database"}, "ground_state": {"method": "r²SCAN+U", "program": "dft", "energy_above_hull_meV_per_atom": 0}, "notes_on_the_results": {"notes": ["By their coarse meshes of k-points, the list's energies can be several meV off.", "Spins are opposed in all of the V–V pairs at 4.18 Å and in all at 4.21 Å. The pairs that F bridges at over 140° are V–F–V at 4.18 Å (179°) and 4.21 Å (180°), all opposed.", "This is the lowest state found from nine collinear starts. The list's distances and energies, per V, are from rougher runs with fewer k-points, on the structure relaxed from parallel spins. With the full k-points, and relaxed only where that promised a gain, this state lies 27 meV per V below parallel spins. Relaxing this order promised next to no gain, so its structure is the one to which the parallel start relaxed. The list leaves out further states, from −5.1 up."]}}